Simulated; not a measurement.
{"formula": "LaMgCu2", "space_group": "P6_3/mmc", "property": "phonon spectrum", "method": {"name": "harmonic phonons by finite displacements in r²SCAN", "program": "The DFT code for the forces and phonopy 4.13 for the interpolation, with our own scripts for the force constants and sums", "known_error": "Our tests against measurement had no spectrum whose electrons changed their state."}, "caution": "Some of these results are doubtful; see the notes after them.", "values": {"has_imaginary_modes": null, "highest_frequency_cm-1": null, "mean_frequency_cm-1": null, "zero_point_energy_meV_per_atom": null, "vibrational_entropy_J_per_K_mol_atoms": null, "isochoric_heat_capacity_J_per_K_mol_atoms": null}, "structure": {"cell": {"a": 4.555, "c": 9.288}, "sites": [["La", "2c", "1/3", "2/3", 0.25], ["Mg", "2a", 0, 0, 0], ["Cu", "4f", "1/3", "2/3", 0.5601]], "relaxed_in": "r²SCAN", "starting_structure": "a calculated one from the Materials Project"}, "ground_state": {"method": "r²SCAN", "program": "dft", "energy_above_hull_meV_per_atom": 29, "magnetic_order": "none"}, "notes_on_the_results": {"notes": ["Those differ slightly, which adds to the error of any difference between the runs, and can by itself fail a check.", "The spectrum isn't settled, since shifts of the atoms by about 0.003 Å changed the energy or the moments by more than harmonic forces allow.", "So the following numbers, which the forces give all the same, don't count as values. They may be far off, and show neither that the crystal is stable nor that it would distort. They were found by frozen waves at 8 distinct wavevectors, interpolated by phonopy from a superlattice that is at least 18 Å across. The lowest mode is 37 cm⁻¹ at A.", "At Γ the optical modes are at 60 (×2), 77 (×2), 95, 103, 103, 109 (×2), 112 (×2), 116 (×2), 139, 150, 157, 186, 273 (×2) and 274 (×2) cm⁻¹. No mode elsewhere is higher.", "On the zone's boundary, where a wave doubles the cell, the lowest mode at each point is 37 cm⁻¹ at A, 50 cm⁻¹ at L and 56 cm⁻¹ at M. The softest has 51% of its kinetic energy on La and 42% on Cu, and moves the atoms mostly perpendicular to c.", "The sums over the zone give a mean frequency of 132 cm⁻¹, a zero-point energy of 24.5 meV per atom, and at 298 K an entropy of 40.0 and a heat capacity of 23.9 J/(K·mol of atoms). The lowest gap in the spectrum runs from 186 to 262 cm⁻¹.", "The remaining notes are on the crystal's structure and ground state.", "Learned potentials relaxed some other structures of this formula and put them higher, and DFT didn't calculate them, so one may still be lower.", "No moments are counted, by the atomic spheres and the net moment, but the run that gives the ground state's energy is spin-polarised, which the real crystal may not be. Its spin density's absolute value adds up to 0.09 μB per atom. Other results here may be for a state without spin."]}, "run_times": {"this_property": ["r²SCAN single point (8 atoms, 864 k-points, spin-polarised): 92 s on 4 vCPUs (AMD EPYC).", "r²SCAN single point, 19 runs (spin-polarised): from 3.4 min (8 atoms, 864 k-points) to 10 min (16 atoms, 432 k-points) on 16 vCPUs (AMD EPYC), summing to 2.4 h.", "r²SCAN single point, 16 runs (32 atoms, 216 k-points, spin-polarised): 1.7 to 2.9 h each on 16 vCPUs (AMD EPYC), summing to 35 h.", "phonopy, phonon spectrum and thermal properties from given force constants (8 atoms): 2 s on 4 vCPUs (AMD EPYC).", "Together these used 592 vCPU-hours."]}}